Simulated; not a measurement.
{"property": "capture of carriers at a defect's level", "host": "β-Ga₂O₃", "formula": "Ga2O3", "space_group": "C2/m", "defect": "Zn on a site of Ga next to a vacancy of Ga", "symbol": "Zn_Ga–v_Ga", "level": "(-2/-3)", "lies_on": "site 1 of Ga's 2 kinds (4 O at a mean 1.84 Å in the crystal) and site 1 of Ga's 2 kinds (4 O at a mean 1.84 Å in the crystal)", "method": "Every value is calculated by DFT, and not measured, in our plane-wave PAW DFT code. Each is under its method's name: the screened hybrid HSE06; DD-r²SCAN, which is r²SCAN with a share of 1/ε∞ = 0.265 of unscreened exact exchange; the middle-range hybrid HISS; or plain r²SCAN, whose gap is too narrow. The cell has 170 sites, on r²SCAN's lattice, with one mean-value k-point and smooth cutoffs centred on 510 eV (HSE06 and HISS) and 540 eV (DD-r²SCAN and r²SCAN). Each charge's start came from a search of many sites, shapes and spins in r²SCAN and HSE06, on an earlier build, or from further HSE06 relaxations that bettered it. HSE06 relaxed those starts. To find two states that a downhill path joins, one charge's structure is then given the other charge and relaxed. Each method relaxed both states at those spins, and followed each along the line through the minima, with closed shells kept unpolarised. Lower electronic states were searched for at both minima's structures, and not at the other points. The points take a looser SCF tolerance than the default, which moved a test's energy by under 0.2 meV. Where the carrier leaves its orbital on the defect, the difference of the two curves is extended as a straight line. Levels have Kumagai and Oba's correction (Phys. Rev. B 89, 195205), and count from that method's own band edges. The ions beyond the cell are added, as a second vibration that a point charge displaces, to the relaxation energies, Huang–Rhys factors, light, barriers and cross-sections. Cross-sections follow Alkauskas, Yan and Van de Walle (Phys. Rev. B 90, 075202), on each method's anharmonic curves. All take HSE06's electron–phonon coupling with the bands within 26 meV of the edge, uncorrected for the cell's charge, and a point charge's Sommerfeld factor at HSE06's harmonic mean mass. That analysis is by our own code. There is no spin–orbit coupling, dispersion term, vibrational entropy or narrowing of the gap by vibrations.", "lab_check": {"result": "This kind missed most of the marks that were set before it was compared with measurements. Only its levels passed. The figures are HSE06's, mostly for Si, Ge and GaN, and no gate oxide or silicon nitride was checked.", "levels": "Passed in HSE06 and DD-r²SCAN, and missed in the other two. 55 of 57 were found, and missed by 0.13 eV on average (10% of the gap), and by up to 0.67. DD-r²SCAN's missed by 0.13, HISS's by 0.18 and r²SCAN's by 0.28. Differences within a host missed by 0.14 eV, which is 90% of their mean size, though those over 0.2 eV had the right sign in 93% of pairs. The only three in oxides (Ga₂O₃ and ZnO) were all about 0.4 eV too shallow (34 to 71% of their depth). HSE06's gaps of GaN and AlN are 8% too narrow, and the other hybrids' 5 to 16% too wide. Oxides' gaps may be further off.", "relaxation_energies": "Missed. 20 were too large by 0.17 eV on average (53% of the measured mean), as an offset and not a factor, and the other hybrids' were larger still. In GaN about 0.07 eV of that comes from how the measured ones are defined. Changes within a host were good to 28%, and those over 0.1 eV had the right sign in 96% of pairs. Ten phonon energies were 37% too low, largely as they leave out the ions beyond the cell.", "light": "Missed. All 16 energies were too low, by 0.45 eV on average (17%; DD-r²SCAN's missed by 12% and HISS's by 11%) and by up to 1.3 in ZnO, though changes over 0.2 eV within a host all had the right sign. Ten widths in GaN were within 11% on average, but their order was unreliable.", "cross_sections": "Missed badly. 30 of 44 got a value. The 16 that release under three times their relaxation energy were off by a median factor of 10, and by up to 10⁵. The other 14 were off by a median factor of about 6,000, and by up to 10¹⁰ or more, nearly all too low, as were all 7 at attractive centres.", "barriers": "Missed. The cross-sections' own had a value for only 11, which missed by 0.02 eV on average, or as much as their size. Of the 16 classical barriers on the curves, 8 were under 0.1 eV, and the rest were 0.12 to 2.3 eV. So a high barrier or a small cross-section here doesn't show that the real capture is slow."}, "known_error": "A random sample, of 69 levels of 25 defects, was repeated in HSE06 in a cell about twice as large, at one k-point. In gaps over 2 eV the levels moved by 0.3% of the gap on average, the relaxation energies by 1.5% of their mean and the barriers by 5% of theirs. In narrower gaps those were 1.3%, 7% and 27%, the last mostly in a few cases. Cross-sections typically moved under twofold, but at worst by over 10⁵ (in Ge). By the later, fuller set of those repeats, about one in nine distances between the minima, and one in seven Huang–Rhys factors, moved by 10% or more. Searching 26 crossings in all coordinates changed their barriers by about 20% of their mean, and lowered 5 by over 0.1 eV. In a small cell, VASP's HSE06 repeated 172 sums of the two relaxation energies to 0.3% of their mean in the wider gaps, and to 0.5% in the narrower. In one more it ended in another electronic state, and was 55% higher. A barrier that rests on an extended curve is rough. Searching 61 defects again, with three times the random moves, found a lower state at 7 of their 183 stable charges (4%).", "definitions": "Q is the mass-weighted distance along the straight line from the higher charge's minimum (x = 0) to the lower's (x = 1). A charge's relaxation energy is its energy at the other's structure above its own minimum. Its phonon energy is from the cell's curvature along Q about that minimum, and its Huang–Rhys factor counts the phonons in its relaxation. A barrier on the curves is the least classical energy at which the two states meet, with the carrier at its band's edge. Tunnelling or a crossing off the line can make a real activation energy far lower, and a repulsive centre's field adds to it. Marcus's is (released − λ)²/4λ, for the mean relaxation energy λ, where the two are within twofold. A capture is inverted if it releases more than the final charge's relaxation energy. Light's energies are vertical ones, between the level and that band's edge. They're given where they lie in the gap and both charges keep the carrier on the defect, and don't show that it glows. A width is at half height, for a Gaussian. It takes one vibration along the line for all those in the cell, and so is narrower than they would give wherever soft and stiff ones both take part. A cross-section is for direct capture by many phonons alone, into one final structure, and is the coefficient over √(3kT/m), with the density-of-states mass. It leaves out capture through excited or hydrogen-like states, other vibrations, Auger capture and light, so a real one can be far larger. The carrier is taken to be in its band, though many oxides trap holes by themselves. A host's atom between the sites, with an empty site beside it, has sometimes just swung aside by about 1 Å, with its bonds whole. A small v is a vacancy.", "notes_with_values_in_HSE06_unless_they_name_another_method": ["In this host HSE06 traps a hole with no defect, about 0.24 eV from its band's edge. So a defect binds one only by as much as its level is deeper than that.", "Some of these results are doubtful; see the notes after them."], "band_gap_eV": {"HSE06": 4.21, "DD-r²SCAN": 5.54, "HISS": 5.39, "r²SCAN": 3.02}, "level_above_valence_band_eV": {"HSE06": 1.67, "DD-r²SCAN": 2.47, "HISS": 2.3, "r²SCAN": 1.0}, "distance_between_the_minima_u½Å": {"HSE06": 2.43, "DD-r²SCAN": 2.52, "HISS": 2.59, "r²SCAN": 1.35}, "longest_move_of_an_atom_Å": {"HSE06": 0.14, "DD-r²SCAN": 0.15, "HISS": 0.15, "r²SCAN": 0.12}, "part_of_each_relaxation_energy_from_ions_beyond_the_cell_eV": 0.3, "states": [{"charge": -2, "net_spin_μB": 2, "structure_in_HSE06": "One Ga lies between the sites, with 6 O at 1.90 to 2.17 Å. One Ga lies between the sites, with 6 O at 1.92 to 2.07 Å. One Zn lies on a 4-fold site of Ga, with 4 O at 1.93 to 1.99 Å. A 4-fold site of Ga is empty, 1.64 Å from the Ga, 4.53 Å from the Ga and 4.61 Å from the Zn. A 4-fold site of Ga is empty, 1.98 Å from the Ga, 1.88 Å from the Ga and 2.85 Å from the Zn. A 4-fold site of Ga is empty, 4.63 Å from the Ga, 1.73 Å from the Ga and 4.60 Å from the Zn.", "relaxation_energy_eV": {"HSE06": 0.99, "DD-r²SCAN": 1.32, "HISS": 1.41, "r²SCAN": 0.48}, "phonon_energy_meV": {"HSE06": 35, "DD-r²SCAN": 37, "HISS": 37, "r²SCAN": 31}, "Huang_Rhys_factor": {"HSE06": 23.0, "DD-r²SCAN": 32.0, "HISS": 34.0, "r²SCAN": 9.5}}, {"charge": -3, "net_spin_μB": 1, "structure_in_HSE06": "One Ga lies between the sites, with 6 O at 1.89 to 2.21 Å. One Ga lies between the sites, with 6 O at 1.93 to 2.06 Å. One Zn lies on a 4-fold site of Ga, with 4 O at 1.93 to 1.99 Å. A 4-fold site of Ga is empty, 1.61 Å from the Ga, 4.52 Å from the Ga and 4.60 Å from the Zn. A 4-fold site of Ga is empty, 2.02 Å from the Ga, 1.87 Å from the Ga and 2.84 Å from the Zn. A 4-fold site of Ga is empty, 4.66 Å from the Ga, 1.74 Å from the Ga and 4.60 Å from the Zn.", "relaxation_energy_eV": {"HSE06": 1.34, "DD-r²SCAN": 1.46, "HISS": 1.53, "r²SCAN": 0.57}, "phonon_energy_meV": {"HSE06": 40, "DD-r²SCAN": 41, "HISS": 41, "r²SCAN": 36}, "Huang_Rhys_factor": {"HSE06": 30.0, "DD-r²SCAN": 32.0, "HISS": 34.0, "r²SCAN": 11.0}}], "electron_capture": {"reaction": "Zn_Ga–v_Ga(-2) + e⁻ → Zn_Ga–v_Ga(-3)", "centre": "repulsive", "energy_released_eV": {"HSE06": 2.53, "DD-r²SCAN": 3.07, "HISS": 3.09, "r²SCAN": 2.02}, "barrier_rests_on_an_extended_curve_in": "HSE06, DD-r²SCAN, HISS and r²SCAN", "Marcus's_barrier_eV": {"HSE06": 0.4, "DD-r²SCAN": 0.5, "HISS": 0.45, "r²SCAN": 1.07}, "emitted_light_eV": {"HSE06": 1.19, "DD-r²SCAN": 1.61, "HISS": 1.57, "r²SCAN": 1.45}, "its_width_at_0_K_eV": {"HSE06": 0.59, "DD-r²SCAN": 0.61, "HISS": 0.62, "r²SCAN": 0.44}, "absorbed_light_that_frees_the_carrier_eV": {"HSE06": 3.52, "DD-r²SCAN": 4.39, "HISS": 4.5, "r²SCAN": 2.5}, "direct_multiphonon_cross_section_at_300_K_cm²": {"HSE06": 2.8e-21, "DD-r²SCAN": 4.6e-23, "HISS": 9.7e-23, "r²SCAN": "under 1e-24"}, "its_range_among_the_hybrids_in_decades": 1.8, "in_HSE06": {"coupling_eV_per_u½Å": 0.046, "coupling_taken_at": "Zn_Ga–v_Ga(-2)", "Sommerfeld_factor_at_300_K": 0.0013, "coefficient_at_300_K_cm³_per_s": 6.3e-14, "cross_section_cm²": {"150 K": 6.6e-23, "450 K": 2.9e-20}, "its_activation_energy_near_300_K_eV": 0.15}}, "hole_capture": {"reaction": "Zn_Ga–v_Ga(-3) + h⁺ → Zn_Ga–v_Ga(-2)", "centre": "attractive", "energy_released_eV": {"HSE06": 1.67, "DD-r²SCAN": 2.47, "HISS": 2.3, "r²SCAN": 1.0}, "barrier_rests_on_an_extended_curve_in": "HSE06, DD-r²SCAN, HISS and r²SCAN", "barrier_on_the_curves_eV": {"HSE06": "0.1 to 0.3, by where the extension begins"}, "Marcus's_barrier_eV": {"HSE06": 0.06, "DD-r²SCAN": 0.21, "HISS": 0.12, "r²SCAN": 0.11}, "emitted_light_eV": {"HSE06": 0.69, "DD-r²SCAN": 1.15, "HISS": 0.89, "r²SCAN": 0.52}, "its_width_at_0_K_eV": {"DD-r²SCAN": 0.53, "HISS": 0.57, "r²SCAN": 0.39}, "absorbed_light_that_frees_the_carrier_eV": {"HSE06": 3.02, "DD-r²SCAN": 3.94, "HISS": 3.83, "r²SCAN": 1.57}, "doubts_on_the_cross_section": "The coupling was taken at a minimum beyond the stretch over which the curves follow one orbital, so it may be another orbital's. An attractive centre often captures much faster through its hydrogen-like states.", "direct_multiphonon_cross_section_at_300_K_cm²": {"DD-r²SCAN": 4.6e-17, "HISS": 1.2e-15, "r²SCAN": 2e-15}, "its_range_among_the_hybrids_in_decades": 1.4, "in_HSE06": {"coupling_eV_per_u½Å": 0.026, "coupling_taken_at": "Zn_Ga–v_Ga(-3)", "Sommerfeld_factor_at_300_K": 84.0}}, "agreement_between_methods": {"the_level_lies": {"in the gap's lower half": "HSE06, DD-r²SCAN, HISS and r²SCAN"}, "the_lower_barrier_on_the_curves_is": {"the hole's": "DD-r²SCAN, HISS and r²SCAN"}, "the_electron's_capture_is": {"inverted": "HSE06, DD-r²SCAN, HISS and r²SCAN"}, "the_hole's_capture_is": {"inverted": "HSE06, DD-r²SCAN, HISS and r²SCAN"}, "range_of_λ_among_the_hybrids_as_percent_of_its_mean": 23}, "atoms_in_HSE06": {"orbital_that_takes_the_carrier": "By Löwdin's projections at x = 0.5 and one k-point, which can make like atoms differ, it has 71% on O12 (mostly p) and 5% on O14 (mostly p), and 3% on the half of the atoms that is furthest from the defect.", "bonds_and_near_distances_that_change_most_Å_from_-2_to_-3": ["O12–Ga5 2.071 → 1.928", "O12–Ga4 2.061 → 1.923", "O12–Ga3 2.006 → 1.878", "Ga3–O15 1.923 → 2.002", "O16–Ga5 1.911 → 1.984", "Ga6–O13 2.097 → 2.030", "O7–O6 2.952 → 2.999", "O12–O7 3.137 → 3.180", "O12–O6 3.137 → 3.179"], "shortest_distances_between_a_vacancy's_neighbours_Å": ["O–O 2.67 → 2.68 (3.04 in the perfect crystal)", "O–O 2.88 → 2.87 (2.95 in the perfect crystal)", "O–O 2.87 → 2.89 (2.95 in the perfect crystal)", "O–O 2.89 → 2.89 (3.04 in the perfect crystal)", "O–O 2.92 → 2.95 (2.95 in the perfect crystal)", "O–O 2.93 → 2.94 (2.95 in the perfect crystal)"], "columns": "atom | place at x = 0, in Å from the defect's middle | move to x = 1, in Å | moments at x = 0 and 1, in μB | Bader charges likewise", "nearest_atoms": ["Ga1 | 0.33 0.48 -1.49 | 0.00 0.00 0.01 | 0.00 0.00 | 2.05 2.05", "Zn1 | 1.07 -2.37 0.24 | 0.00 0.00 0.00 | 0.00 0.00 | 1.36 1.35", "Ga2 | -0.43 0.45 1.54 | -0.02 0.00 0.03 | 0.00 0.00 | 2.02 2.02", "O1 | -0.05 -0.79 -0.04 | 0.00 0.00 0.00 | 0.00 0.00 | -1.34 -1.34", "O2 | -2.19 0.51 0.84 | 0.00 0.01 -0.01 | 0.01 0.00 | -1.34 -1.34", "O3 | -0.01 1.88 -0.04 | 0.00 0.01 -0.01 | 0.00 0.00 | -1.36 -1.36", "O4 | 0.72 -0.95 -2.71 | -0.01 0.00 0.01 | 0.01 0.01 | -1.34 -1.34", "O5 | 0.71 1.94 -2.70 | 0.00 0.00 0.01 | 0.01 0.01 | -1.33 -1.34", "O6 | -0.64 1.94 2.79 | 0.02 0.02 -0.02 | 0.01 0.00 | -1.34 -1.34", "O7 | -0.65 -1.01 2.80 | 0.02 -0.02 -0.01 | 0.01 0.00 | -1.34 -1.34", "O8 | 1.41 0.47 2.10 | 0.00 0.00 -0.01 | 0.00 0.00 | -1.33 -1.34", "O9 | -0.85 0.49 -4.92 | -0.01 0.00 -0.01 | 0.87 0.87 | -0.73 -0.73", "O10 | -1.68 0.51 -1.71 | 0.00 0.00 -0.01 | 0.00 0.00 | -1.37 -1.37", "O11 | 1.62 -2.57 2.08 | 0.02 -0.01 0.00 | 0.00 0.00 | -1.34 -1.34", "O12 | -3.15 0.47 3.96 | 0.00 0.00 0.02 | 0.80 0.00 | -0.78 -1.31", "Ga3 | -4.97 0.48 3.11 | 0.14 0.00 0.03 | 0.01 0.00 | 2.05 2.03", "Ga4 | -3.22 2.05 5.29 | -0.02 -0.11 -0.06 | 0.01 0.00 | 2.04 2.04", "Ga5 | -3.20 -1.11 5.29 | -0.02 0.12 -0.07 | 0.01 0.00 | 2.04 2.04", "O13 | -5.11 2.00 4.59 | -0.05 0.08 0.00 | 0.04 0.00 | -1.34 -1.36", "O14 | -3.52 0.47 6.40 | -0.05 0.00 0.09 | 0.04 0.00 | -1.32 -1.35", "Ga6 | -4.95 3.54 3.18 | -0.01 -0.01 0.02 | 0.00 0.00 | 2.04 2.05", "O15 | -6.87 0.49 2.86 | 0.06 0.00 0.01 | 0.00 0.00 | -1.34 -1.34", "O16 | -3.53 -2.62 6.42 | 0.01 0.05 -0.03 | 0.00 0.00 | -1.34 -1.34"]}, "curves_in_HSE06": {"columns": "x | Q in u½Å | the cell's energy in eV above its own minimum, of Zn_Ga–v_Ga(-2) | of Zn_Ga–v_Ga(-3). Brackets mark a point that the curve leaves out, as one charge's electrons are changing their state there or before it, and a dash one that wasn't obtained.", "points": ["-1.74 | -4.22 | 2.594 | –", "-1.27 | -3.08 | 1.395 | –", "-0.82 | -2.00 | 0.597 | –", "-0.40 | -0.97 | 0.142 | (1.754)", "0.00 | 0.00 | 0.000 | 1.046", "0.25 | 0.61 | 0.055 | 0.601", "0.50 | 1.21 | 0.215 | 0.273", "0.75 | 1.82 | 0.456 | 0.070", "1.00 | 2.43 | (0.690) | 0.000", "1.36 | 3.29 | (0.945) | 0.150", "1.71 | 4.15 | – | 0.614", "2.05 | 4.99 | – | 1.415", "2.41 | 5.84 | – | 2.619"]}, "host_crystal": {"primitive_cell_Å": ["0.0000 3.0398 0.0000", "-1.3888 0.0000 5.6410", "6.1283 -1.5199 0.0022"], "supercell_matrix": [[-2, -2, -1], [-4, 1, 0], [1, -1, -2]], "nearest_image_Å": 12.6, "means_over_directions_in_r²SCAN": {"optical_permittivity": 3.78, "static_permittivity": 11.0, "mean_longitudinal_optical_phonon_meV": 80}, "masses_of_one_band_and_valley_in_HSE06": {"electron": {"density_of_states": 0.27, "harmonic_mean": 0.27}, "hole": {"density_of_states": 3.7, "harmonic_mean": 3.6}}}, "notes_on_the_results": {"notes_with_values_in_HSE06_unless_they_name_another_method": ["This Zn_Ga–v_Ga(-2) lies 0.77 eV above the lowest that was found at that charge, which lies on site 1 of Ga's 2 kinds (4 O at a mean 1.84 Å in the crystal) and site 2 of Ga's 2 kinds (6 O at a mean 2.00 Å in the crystal). The level between the two charges' lowest states, which needs a change of site, is at 2.45 eV from the valence band's edge.", "In the search for starts this pair at -2 and -3 lay above its separated parts at every Fermi level, so there it isn't bound, and would last only while they can't move.", "In HSE06, DD-r²SCAN and HISS the charge correction of Zn_Ga–v_Ga(-3) is large or fits poorly, so the level is less sure.", "In HSE06 the range of the hole's barrier includes an extension from a point at which two orbitals seem to mix, which tends to be too high.", "In HSE06 the carrier changes its orbital on the defect between the minima. The curves keep to one orbital, so barriers beyond that change are less sure."]}, "run_times": ["HSE06 relaxation and search for lower electronic states in our DFT code, 4 runs (169 atoms): 29 to 48 s each on one H100.", "HSE06 in our DFT code: both charges' relaxations, the points of both curves, and the searches for lower electronic states (169 atoms): 263 s on one H100.", "HSE06 relaxation of the perfect supercell, and band edges in the primitive cell, in our DFT code (170 atoms): 19 s on one H200.", "HSE06 electron–phonon couplings with the band edges in our DFT code (169 atoms): 238 s on one H100.", "DD-r²SCAN in our DFT code: both charges' relaxations, the points of both curves, and the searches for lower electronic states (169 atoms): 344 s on one H100.", "DD-r²SCAN relaxation of the perfect supercell, and band edges in the primitive cell, in our DFT code (170 atoms): 17 s on one H200.", "HISS in our DFT code: both charges' relaxations, the points of both curves, and the searches for lower electronic states (169 atoms): 377 s on one H100.", "HISS relaxation of the perfect supercell, and band edges in the primitive cell, in our DFT code (170 atoms): 51 s on one H200.", "r²SCAN in our DFT code: both charges' relaxations, the points of both curves, and the searches for lower electronic states (169 atoms): 1,652 s on 32 vCPUs (AMD EPYC 9755).", "r²SCAN relaxation of the perfect supercell, and band edges in the primitive cell, in our DFT code (170 atoms): 20 s on 32 vCPUs (AMD EPYC)."]}